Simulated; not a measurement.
{"formula": "NiRhCu6", "space_group": "Amm2", "property": "electric field gradients and quadrupole couplings", "method": {"name": "r²SCAN", "program": "our DFT code", "known_error": "In our tests on 74 crystals, 83 quadrupole couplings of various elements lay typically 10% from the measured ones, and within 25% four times in five, though small ones can be far off."}, "notes": ["The gradients are for atoms at rest. Vzz is the tensor's principal value of largest size. A coupling is the size of eQVzz/h, for the isotope's tabulated quadrupole moment Q (Stone, IAEA, INDC(NDS)-0833, 2021). A site's number counts its element's sites in the structure's order.", "The gradient at Ni is less sure than the known error says. In our repeats of gradients over 0.3 × 10²¹ V/m² that passed our other checks, our DFT code's and VASP's sizes differed by over a quarter at 17 of 48 sites of Ni and 12 of 44 of Ir, against 4% of all others."], "caution": "Some of these results are doubtful; see the notes after them.", "structure": {"cell": {"a": 4.172, "b": 5.132, "c": 8.737}, "sites": [["Ni", "2a", 0, 0, 0], ["Rh", "2b", 0.5, 0, 0.1622], ["Cu", "2a", 0, 0, 0.4961], ["Cu", "2b", 0.5, 0, 0.665], ["Cu", "4d", 0, 0.2461, 0.7493], ["Cu", "4e", 0.5, 0.2486, 0.9139]], "relaxed_in": "r²SCAN", "starting_structure": "a calculated one from the Alexandria database"}, "values": {"sites": {"Ni": {"Vzz_1e21_V_per_m2": -2.5, "asymmetry": 0.04, "isotope": "61Ni", "quadrupole_coupling_size_MHz": 9.8, "highest_NQR_line_MHz": 4.9}, "Rh": {"Vzz_1e21_V_per_m2": 3.39, "asymmetry": 0.83}, "Cu1": {"Vzz_1e21_V_per_m2": -1.11, "asymmetry": 0.32, "Vzz_axis": "along b (towards a neighbouring Ni)", "isotope": "63Cu", "quadrupole_coupling_size_MHz": 5.89, "highest_NQR_line_MHz": 3.0}, "Cu2": {"Vzz_1e21_V_per_m2": -2.71, "asymmetry": 0.07, "Vzz_axis": "along b (towards a neighbouring Rh)", "isotope": "63Cu", "quadrupole_coupling_size_MHz": 14.4, "highest_NQR_line_MHz": 7.22}, "Cu3": {"Vzz_1e21_V_per_m2": 0.78, "asymmetry": 0.88, "Vzz_axis": "towards a neighbouring Cu", "isotope": "63Cu", "quadrupole_coupling_size_MHz": 4.17, "highest_NQR_line_MHz": 2.34}, "Cu4": {"Vzz_1e21_V_per_m2": -1.61, "asymmetry": 0.35, "Vzz_axis": "towards a neighbouring Rh", "isotope": "63Cu", "quadrupole_coupling_size_MHz": 8.54, "highest_NQR_line_MHz": 4.35}}}, "ground_state": {"method": "r²SCAN", "program": "our DFT code", "energy_above_hull_meV_per_atom": 35, "magnetic_order": "none"}, "notes_on_the_results": {"notes": ["By Löwdin's projections, Cu1's d orbitals hold 9.81 electrons, and dxy + dx²−y² − (dxz + dyz)/2 − dz² is 0.00, with z along the axis of Vzz; Cu2's d orbitals hold 9.79 electrons, and dxy + dx²−y² − (dxz + dyz)/2 − dz² is +0.02, with z along the axis of Vzz; Cu4's d orbitals hold 9.77 electrons, and dxy + dx²−y² − (dxz + dyz)/2 − dz² is +0.04, with z along the axis of Vzz. These counts move charge from anions to cations, so they compare only between sites with like neighbours, and to about 0.03 electron. A positive imbalance makes Vzz more positive, but uneven p orbitals, which aren't counted, often outweigh it.", "At Ni and Rh, a coarser mesh of k-points may change the gradient by up to a quarter, or by 0.04 × 10²¹ V/m² where it is small.", "Where the asymmetry is near 1, Vzz's sign and axis say little."]}, "run_times": {"this_property": ["Our DFT code, r²SCAN single point with electric field gradients, 2 runs (8 atoms): 40 s (2,048 k-points) and 90 s (4,320 k-points) on 16 vCPUs (AMD EPYC).", "Our DFT code, r²SCAN single point (8 atoms, 1,000 k-points): 78 s on 4 vCPUs (AMD EPYC).", "Together these used 40 vCPU-minutes."]}}